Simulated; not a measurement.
{"material": "amorphous Zr₀.₇Ti₀.₃O₂ on GaN", "family": "amorphous insulators on GaN and silicon carbide", "design": {"channel": "GaN", "host": "Zr", "guest": "Ti", "share": 0.3, "nitrogen": 0}, "what": "band alignment of amorphous Zr₀.₇Ti₀.₃O₂ on GaN(0001)", "method": "The line-up is the mean of 10 stacks in r²SCAN, and the insulator's edges are the median of 6 vibrating cells in dielectric-dependent PBE0. All were quenched with the learned potential PET-MAD. The channel's edges are HSE06's, with spin–orbit coupling. The code is our DFT code, but for the channel's lattice and spin–orbit shift and the permittivity, which are VASP's. The interfaces are abrupt, with no interlayer. A stack has a gap if r²SCAN gives it over 0.3 eV at its one k-point. The others are averaged in, and the barriers are unsound if they are the majority. The optical permittivity is from r²SCAN in VASP.", "check_against_measurements": {"summary": "Barriers for holes were compared with 18 photoemission values from three groups, mostly of simple oxides on GaN. A change of insulator within one group's values was 0.63 eV off, against 1.03 eV for predicting no change, but among the metal oxides alone it was hardly better than predicting no change. Barriers for electrons failed the same check (1.6 eV off, no better than no change), and oxynitrides, the interface's own dipole and the other properties are unchecked.", "properties": {"barrier for holes": {"bar": "missed, with an error in a change of 0.63 eV, where 0.5 was allowed and predicting no change gives 1.03", "least_change_taken_as_resolved": "0.65 eV"}}, "failed": {"barrier for electrons": "an error in a change of 1.63 eV, against a bar of 0.50 and 1.60 for predicting no change"}}, "known_limit": "Against 12 measured cases on GaN and SiC, ten of this method's conduction edges were within about 0.8 eV, as often high as low. MgO's was about 3 eV too low, and that of an oxide of Al and Ti 1.5 eV too high. So a change in the barrier for electrons between insulators was no better than predicting none.", "caveats": ["By our own rule, a cell is partly crystallised if its cations' strongest Bragg peak is over half a perfect crystal's. Glassy ones have 0.15 to 0.4 of it, and some lie between.", "The hybrid's gaps of these glasses can miss those of real films by about 2 eV either way. Silica's is 9.9 eV against a measured 8.9 (Afanas'ev and Stesmans, 2000), and MgO's barriers on GaN are 2.3 eV for holes and 0.1 for electrons, against a measured 1.2 and 2.8 (Supardan and colleagues, 2019)."], "against_photoemission": "This very pair wasn't compared. In the check's ZrO₂ on GaN, the insulator's conduction edge over the channel's valence edge is 0.32 eV below one group's measured value, and the barrier for holes is 0.75 eV above one group's measured value. This design may miss by another amount.", "percent_of_stacks_with_a_gap": 100.0, "channel_gap_ev": 3.154, "values": {"electron_barrier_ev": 1.056, "hole_barrier_ev": 0.765, "insulator_gap_ev": 4.975, "density_g_cm3": 4.862, "optical_permittivity": 4.776}, "standard_errors_of_sampling": {"electron_barrier_ev": 0.102, "hole_barrier_ev": 0.104, "insulator_gap_ev": 0.126, "density_g_cm3": 0.036, "optical_permittivity": 0.047}, "partly_crystallised_but_counted_with_the_rest": {"stacks": "0 of 10", "cells_of_the_glass": "0 of 6"}, "definitions": "The barrier for holes is the channel's valence edge less the insulator's, and that for electrons is the insulator's conduction edge less the channel's. By our own rule, the glass's valence edge passes over one filled level for every 20 anions, which in oxides usually puts it 0.2 to 0.7 eV under the highest, and with nitrogen can put it further. Its conduction edge passes over up to as many empty levels that are spread over fewer than ten atoms.", "run_times": ["r²SCAN and HSE06 on the channel's crystal in our DFT code (4 atoms): 11 s on 16 vCPUs (Intel Xeon).", "melt, quench and vibrations of the glass with PET-MAD, 6 runs (99 atoms): 1,515 to 1,631 s each on 4 vCPUs (AMD EPYC).", "r²SCAN relaxation of the glass in our DFT code, 6 runs (99 atoms): 95 to 451 s each on 16 vCPUs (AMD EPYC, Intel Xeon).", "levels of the glass in our DFT code, once with HSE06 and twice with dielectric-dependent PBE0, 6 runs (99 atoms): 178 to 382 s each on 16 vCPUs (AMD EPYC, Intel Xeon).", "melt and quench of the insulator on the channel with PET-MAD, 10 runs (285 atoms): 731 to 1,541 s each on 16 vCPUs (AMD EPYC, Intel Xeon).", "r²SCAN relaxation of the stack in our DFT code, 10 runs (375 atoms): 369 to 845 s each on 16 vCPUs (AMD EPYC, Intel Xeon)."]}